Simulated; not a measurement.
{"material": "amorphous SiO₂/largely crystalline HfO₂ with an oxide layer of 75% Po and 25% La", "family": "dipole layers between amorphous silica and largely crystalline hafnia", "design": {"dopant": "La", "codopant": "Po", "share": 75}, "added_cations_1e14_per_cm2": {"La": 1.81, "Po": 5.44}, "method": "Learned potentials made this structure. NEP89 quenched the two films, and PET-MAD relaxed them, and then, with every mass set to 25 u, melted the middle of the stack at 5000 K, held it at 3200 K for 4.5 ps, cooled it to 1400 K in 9 ps and then to 100 K, and relaxed it. r²SCAN at 500 eV (PAW, Γ point, dipole correction) then relaxed it for up to 12 steps, towards 0.12 eV/Å. Atoms tagged 0 stayed where the potentials put them, and those tagged 2 moved as one body. The undoped stacks' and crystalline oxides' values were calculated beforehand in the DFT code, with the same PAW files. A threshold shift is the vacuum step of a blank, which is the same stack with a layer of HfO₂, less this stack's.", "check_against_measurements": "This method missed its check: for six elements, differences between mean shifts were 0.32 V off, where 0.25 was allowed and predicting no change gives 0.44. That supports a large change's direction, and not its size. The other quantities are unchecked. No measured shift was compared for Po.", "limits": "There is no silicon channel, gate metal or fixed charge, and the layer was put at the interface by hand. The potentials have no explicit long-range electrostatics. PET-MAD's energies favour large dipoles more than r²SCAN's do, so it probably exaggerates differences between layers. The slab's free faces can set its gap. The melt's height is fixed by an assumed volume for each oxide, which the added thickness mostly repeats.", "note": "This is one small glass. Its step scatters from glass to glass by 0.6 to 1.2 V, depending on the layer, so only the mean of many is a prediction. A state's shares are as the DFT code divides it among the atoms, and another division would give other shares.", "zero_of_the_shifts": "The blank only adds HfO₂ to HfO₂, which should shift nothing, yet its vacuum step lies 0.26 ± 0.05 V from that of the stack with no layer, for an unknown cause. So the zero of these shifts is unsure by about that much, and those from the blank were mostly more negative than the measured ones.", "threshold_shift_of_all_cells_V": {"mean": -0.697, "standard_error": 0.066, "cells": 127, "mean_from_the_stack_with_no_layer": -0.438}, "r2SCAN": {"vacuum_step_hafnia_less_silica_eV": -1.05, "slab_gap_eV": 2.579, "highest_filled_state_shares": {"Si": 0.0, "O": 0.96, "Hf": 0.03, "La": 0.0, "Po": 0.01}, "lowest_empty_state_shares": {"Si": 0.02, "O": 0.45, "Hf": 0.01, "La": 0.0, "Po": 0.51}, "threshold_shift_V": -0.423, "largest_force_left_eV_per_angstrom": 0.324, "dopants": {"La": {"effective_coordination_number": 5.04, "oxygen_bond_angstrom": 2.403, "share_of_its_oxygens_on_Si": 0.27, "share_of_its_oxygens_on_Hf": 0.73}, "Po": {"effective_coordination_number": 3.72, "oxygen_bond_angstrom": 2.081, "share_of_its_oxygens_on_Si": 0.62, "share_of_its_oxygens_on_Hf": 0.29}}, "Si_O_Si_bridges": 38, "oxygens_on_one_Si": 20, "O_O_bonds": 0}, "structure_from_the_learned_potentials": {"cell_angstrom": [10.5, 10.5, 30.0], "elements": "Si Si O O O O O Si O O Si O O O Si O O O Si O O Si Si O O O O Si O O O O Si O Si O Si O Si O O O O O Si O Si Si Si O O Si Si O O O O O O Si O O O O O Si O Si Si O Si O O O O Hf O Hf Hf Hf O O O O O O Hf Hf Hf O O O Hf Hf Hf O O O O O Hf O O O O Hf Hf O O Hf O Hf O O O Hf Hf O O O Hf Hf O O Hf O Hf Hf O Hf O Hf O O O O O O O O O O O O O O O O O O O O O La O Po Po O O Po O O Po La Po O Po", "tags": "00011101010000001100100100011011000111101101111110000000010110110001011022212212211211211212211211212222111122221212121212111122212211111111222211111111111111111111111", "positions_angstrom": [[7.484, 8.54, 6.372], [7.099, 0.85, 6.36], [1.597, 6.34, 6.03], [1.813, 10.12, 16.5], [0.21, 9.442, 13.96], [5.993, 8.652, 11.609], [4.735, 9.194, 9.038], [1.597, 7.909, 11.343], [6.748, 2.186, 5.494], [1.059, 1.679, 14.222], [2.865, 2.581, 6.497], [6.34, 3.605, 7.604], [8.898, 7.745, 6.418], [1.711, 3.65, 6.06], [1.023, 4.974, 6.671], [5.766, 0.5, 7.26], [9.519, 6.046, 13.567], [10.221, 2.509, 11.689], [5.43, 6.338, 6.135], [4.28, 2.982, 5.857], [6.519, 0.587, 12.619], [6.027, 9.98, 8.51], [9.657, 0.68, 8.19], [4.6, 6.192, 11.499], [5.428, 6.012, 7.75], [2.886, 7.628, 7.986], [1.308, 4.886, 8.273], [8.077, 6.193, 14.36], [9.41, 6.779, 17.341], [9.919, 5.189, 6.479], [6.611, 0.113, 9.903], [2.547, 8.025, 18.277], [6.574, 5.019, 8.387], [10.076, 2.051, 8.985], [5.82, 3.424, 6.064], [1.551, 3.214, 10.15], [6.826, 10.079, 11.436], [6.986, 6.125, 13.081], [10.392, 2.342, 15.111], [6.456, 7.503, 5.706], [7.717, 5.01, 15.372], [9.781, 4.661, 10.023], [7.07, 8.876, 7.92], [7.88, 7.687, 15.01], [4.935, 4.716, 10.817], [6.329, 4.857, 9.96], [6.498, 1.002, 16.899], [0.345, 0.212, 16.98], [9.457, 8.989, 10.567], [3.097, 2.569, 8.096], [2.08, 8.963, 5.9], [1.762, 10.338, 6.731], [2.645, 7.499, 6.382], [8.332, 1.097, 7.38], [2.472, 10.2, 8.174], [7.482, 9.965, 5.56], [10.321, 6.966, 8.43], [1.049, 6.498, 10.736], [4.007, 6.961, 5.692], [10.157, 6.264, 9.926], [3.631, 1.62, 13.547], [2.395, 1.121, 5.976], [9.473, 9.922, 9.227], [3.725, 4.566, 9.713], [0.201, 0.15, 7.06], [9.241, 6.435, 7.309], [7.943, 5.784, 8.0], [10.392, 3.108, 10.226], [3.154, 8.936, 8.908], [9.077, 7.381, 10.498], [2.471, 3.856, 9.001], [5.884, 4.93, 5.408], [5.534, 4.216, 22.576], [5.537, 7.716, 22.569], [8.062, 0.723, 22.77], [9.451, 7.75, 20.718], [8.059, 7.721, 22.767], [4.278, 0.716, 24.153], [0.525, 0.642, 20.346], [9.528, 4.218, 24.165], [2.808, 7.713, 22.76], [2.751, 8.581, 10.428], [2.607, 5.53, 17.655], [0.287, 0.729, 22.572], [7.061, 10.488, 15.743], [9.25, 5.813, 20.934], [4.279, 4.214, 24.159], [3.734, 0.827, 20.756], [3.739, 9.729, 17.587], [5.568, 2.468, 24.533], [2.988, 0.497, 19.0], [0.284, 4.216, 22.582], [9.528, 7.719, 24.154], [2.59, 7.816, 20.302], [6.078, 4.098, 20.265], [3.128, 2.462, 24.588], [5.091, 4.41, 18.569], [7.703, 4.156, 18.903], [0.32, 9.471, 24.516], [4.173, 9.19, 20.712], [1.696, 9.467, 23.049], [0.286, 7.715, 22.571], [2.812, 0.719, 22.763], [3.129, 9.464, 24.574], [0.394, 4.774, 18.764], [7.88, 0.714, 20.229], [0.886, 6.628, 17.793], [1.986, 4.063, 12.903], [8.378, 5.974, 24.587], [9.531, 0.72, 24.156], [5.539, 0.726, 22.574], [1.692, 2.466, 23.062], [9.4, 9.901, 20.721], [5.567, 9.467, 24.521], [7.247, 0.787, 18.354], [6.944, 5.969, 23.058], [9.423, 4.177, 19.894], [8.059, 4.22, 22.779], [6.551, 2.541, 16.354], [3.129, 5.969, 24.584], [4.316, 6.669, 17.442], [6.946, 9.471, 23.057], [4.222, 6.658, 19.707], [2.005, 5.999, 20.987], [5.802, 7.902, 20.264], [6.519, 6.495, 17.586], [4.277, 7.714, 24.148], [1.692, 5.964, 23.061], [8.381, 9.47, 24.585], [6.492, 4.497, 16.931], [0.318, 5.971, 24.533], [6.944, 2.47, 23.064], [0.489, 7.615, 19.533], [1.186, 7.234, 15.707], [4.506, 2.627, 20.446], [5.064, 3.588, 11.912], [6.502, 5.97, 20.95], [9.615, 9.854, 16.324], [6.779, 9.666, 20.977], [1.917, 2.103, 20.902], [8.38, 2.469, 24.592], [5.568, 5.968, 24.525], [0.32, 2.466, 24.536], [2.808, 4.215, 22.776], [1.695, 9.591, 21.016], [5.289, 8.61, 18.34], [3.914, 8.202, 16.095], [4.916, 5.279, 16.041], [7.848, 7.88, 19.494], [4.927, 0.641, 16.953], [0.428, 9.035, 11.239], [2.126, 7.537, 12.834], [7.082, 2.436, 20.966], [5.656, 2.363, 13.749], [9.588, 2.108, 20.202], [0.906, 5.414, 14.077], [1.998, 8.855, 14.718], [0.222, 0.03, 18.532], [0.183, 1.778, 16.606], [1.937, 2.086, 12.462], [10.492, 3.958, 15.194], [8.976, 1.718, 14.59], [7.83, 8.016, 17.338], [2.766, 4.24, 19.636], [5.353, 7.307, 12.964], [8.399, 9.655, 11.592], [8.74, 10.125, 14.452]]}, "structure_after_r2SCAN": {"cell_angstrom": [10.5, 10.5, 30.0], "elements": "Si Si O O O O O Si O O Si O O O Si O O O Si O O Si Si O O O O Si O O O O Si O Si O Si O Si O O O O O Si O Si Si Si O O Si Si O O O O O O Si O O O O O Si O Si Si O Si O O O O Hf O Hf Hf Hf O O O O O O Hf Hf Hf O O O Hf Hf Hf O O O O O Hf O O O O Hf Hf O O Hf O Hf O O O Hf Hf O O O Hf Hf O O Hf O Hf Hf O Hf O Hf O O O O O O O O O O O O O O O O O O O O O La O Po Po O O Po O O Po La Po O Po", "tags": "00011101010000001100100100011011000111101101111110000000010110110001011022212212211211211212211211212222111122221212121212111122212211111111222211111111111111111111111", "positions_angstrom": [[7.484, 8.54, 6.372], [7.099, 0.85, 6.36], [1.597, 6.34, 6.03], [1.443, 10.76, 16.322], [-0.009, 10.246, 13.806], [5.584, 9.153, 11.856], [4.735, 9.194, 9.038], [1.493, 8.029, 11.345], [6.748, 2.186, 5.494], [0.932, 2.393, 14.411], [2.865, 2.581, 6.497], [6.34, 3.605, 7.604], [8.898, 7.745, 6.418], [1.711, 3.65, 6.06], [1.023, 4.974, 6.671], [5.766, 0.5, 7.26], [9.362, 6.638, 13.583], [10.094, 2.613, 11.668], [5.43, 6.338, 6.135], [4.28, 2.982, 5.857], [6.67, 0.998, 12.476], [6.027, 9.98, 8.51], [9.657, 0.68, 8.19], [4.597, 6.539, 11.198], [5.428, 6.012, 7.75], [2.886, 7.628, 7.986], [1.308, 4.886, 8.273], [7.869, 6.826, 14.28], [8.931, 7.536, 17.232], [9.919, 5.189, 6.479], [6.564, 0.203, 9.864], [2.07, 8.738, 18.128], [6.574, 5.019, 8.387], [10.076, 2.051, 8.985], [5.82, 3.424, 6.064], [1.511, 3.238, 10.146], [6.717, 10.286, 11.434], [6.859, 6.668, 12.953], [10.105, 2.96, 15.124], [6.456, 7.503, 5.706], [7.415, 5.708, 15.343], [9.757, 4.704, 9.979], [7.07, 8.876, 7.92], [7.595, 8.34, 14.855], [4.865, 4.956, 10.772], [6.29, 4.876, 9.954], [6.112, 1.68, 16.722], [-0.022, 0.791, 16.895], [9.323, 9.011, 10.571], [3.097, 2.569, 8.096], [2.08, 8.963, 5.9], [1.762, 10.338, 6.731], [2.645, 7.499, 6.382], [8.332, 1.097, 7.38], [2.472, 10.2, 8.174], [7.482, 9.965, 5.56], [10.321, 6.966, 8.43], [0.96, 6.586, 10.8], [4.007, 6.961, 5.692], [10.111, 6.306, 9.931], [3.474, 1.86, 13.533], [2.395, 1.121, 5.976], [9.397, 9.948, 9.236], [3.679, 4.614, 9.693], [0.201, 0.15, 7.06], [9.241, 6.435, 7.309], [7.943, 5.784, 8.0], [10.344, 3.147, 10.197], [3.154, 8.936, 8.908], [8.989, 7.404, 10.447], [2.453, 3.856, 8.998], [5.884, 4.93, 5.408], [4.966, 4.997, 22.41], [4.968, 8.498, 22.403], [7.493, 1.504, 22.604], [8.916, 8.506, 20.56], [7.49, 8.502, 22.601], [3.709, 1.497, 23.987], [-0.049, 1.399, 20.215], [8.959, 5.0, 23.999], [2.239, 8.494, 22.594], [2.651, 8.661, 10.413], [2.086, 6.246, 17.457], [-0.282, 1.51, 22.406], [6.762, 11.302, 15.51], [8.701, 6.578, 20.765], [3.71, 4.995, 23.992], [3.218, 1.591, 20.618], [3.307, 10.444, 17.455], [4.999, 3.249, 24.367], [2.689, 1.308, 18.787], [-0.285, 4.998, 22.416], [8.959, 8.501, 23.988], [2.067, 8.578, 20.162], [5.524, 4.882, 20.091], [2.56, 3.243, 24.422], [4.56, 5.203, 18.373], [7.168, 4.915, 18.738], [-0.249, 10.252, 24.35], [3.651, 9.939, 20.526], [1.127, 10.248, 22.883], [-0.283, 8.496, 22.405], [2.243, 1.501, 22.596], [2.56, 10.245, 24.408], [-0.135, 5.523, 18.64], [7.326, 1.48, 20.103], [0.392, 7.384, 17.674], [1.699, 4.587, 12.925], [7.809, 6.756, 24.42], [8.962, 1.502, 23.99], [4.97, 1.508, 22.408], [1.123, 3.248, 22.896], [8.842, 10.668, 20.572], [4.998, 10.249, 24.354], [6.806, 1.447, 18.184], [6.375, 6.75, 22.892], [8.881, 4.936, 19.742], [7.49, 5.001, 22.613], [6.101, 3.244, 16.227], [2.56, 6.75, 24.418], [3.838, 7.334, 17.322], [6.378, 10.252, 22.891], [3.704, 7.389, 19.572], [1.467, 6.762, 20.82], [5.283, 8.655, 20.107], [6.061, 7.21, 17.431], [3.708, 8.495, 23.982], [1.123, 6.745, 22.895], [7.812, 10.251, 24.419], [6.042, 5.224, 16.761], [-0.251, 6.752, 24.366], [6.375, 3.252, 22.898], [-0.021, 8.382, 19.406], [0.728, 7.943, 15.592], [3.959, 3.424, 20.315], [4.896, 4.044, 12.061], [5.979, 6.746, 20.78], [9.274, 10.422, 16.21], [6.216, 10.441, 20.806], [1.374, 2.847, 20.704], [7.811, 3.25, 24.426], [4.999, 6.749, 24.359], [-0.249, 3.247, 24.369], [2.239, 4.997, 22.61], [1.205, 10.398, 20.847], [4.813, 9.281, 18.169], [3.45, 8.858, 15.922], [4.496, 6.032, 15.822], [7.344, 8.679, 19.309], [4.566, 1.228, 16.696], [0.279, 9.096, 11.266], [2.003, 7.819, 12.875], [6.534, 3.221, 20.79], [5.529, 2.615, 13.718], [9.027, 2.845, 19.978], [0.704, 5.948, 14.173], [1.712, 9.453, 14.613], [-0.077, 0.577, 18.445], [-0.241, 2.375, 16.625], [1.758, 2.565, 12.619], [10.142, 4.576, 15.233], [8.784, 2.321, 14.432], [7.353, 8.732, 17.163], [2.212, 4.964, 19.487], [5.05, 7.515, 12.87], [8.2, 9.604, 11.58], [8.512, 10.743, 14.284]]}, "run_times": ["melt and quench of 2 cells with the learned potential PET-MAD, 64 runs (167 atoms): 2,121 to 5,614 s each on 4 vCPUs (AMD EPYC, Intel Xeon).", "r²SCAN relaxation, 128 runs (167 atoms): 525 to 2,650 s each on 16 vCPUs (AMD EPYC, Intel Xeon).", "HSE06 single point, 4 runs (167 atoms): 605 to 1,013 s each on 16 vCPUs (AMD EPYC)."]}